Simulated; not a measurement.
{"formula": "PtAs2", "space_group": "Pa-3", "property": "the band gap in LAK, TASK, mTASK or HLE17, semilocal stand-ins for a hybrid", "method": {"name": "a meta-GGA made for gaps, starting from the crystal as relaxed in r²SCAN", "program": "VASP 6.6.1", "settings": {"functional": "mTASK"}, "run_in": "mTASK", "in_general": "Each meta-GGA is self-consistent on the ground state's structure and magnetic order, without spin–orbit coupling. In our tests against measured gaps, mean errors for s–p semiconductors and wide-gap insulators were: TASK +0.1 and −0.5 eV, mTASK +0.4 and +0.5, LAK −0.2 and −2.4, HLE17 −0.3 and −1.7, and r²SCAN −0.6 and −2.5. All were low for oxides with empty d shells, and TASK averaged −0.7 in oxides and fluorides. VASP gives the levels, and our own scripts find the band edges. Any check in GPAW calls Libxc through a wrapper of our own for LAK and HLE17, and makes some of its PAW files afresh."}, "values": {"band_gap_in_mTASK_in_eV": 0.45, "excess_of_the_least_direct_gap_over_the_band_gap_in_mTASK_in_eV": 0.8}, "structure": {"cell": {"a": 6.009}, "sites": [["Pt", "4a", 0, 0, 0], ["As", "8c", 0.384, 0.384, 0.384]], "relaxed_in": "r²SCAN", "starting_structure": "a measured one from the Crystallography Open Database"}, "notes_on_the_results": {"notes": ["Band gap in mTASK, by VASP, on the structure that r²SCAN gave: 0.45 eV, indirect, from a point near k = (0.37, 0.37, 0) to R. The least direct gap is 1.25 eV, at R. Here k is in the reciprocal axes of the conventional cell.", "Band gap in r²SCAN itself, by our DFT code in the ground state: 0.36 eV, indirect, from a point near k = (0.37, 0.37, 0) to R."]}, "run_times": {"this_calculation": ["VASP, mTASK ground state and band-edge search (12 atoms, 5×5×5 k-mesh): 4.0 min on 16 vCPUs (AMD EPYC)."]}}